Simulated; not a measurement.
{"formula": "Sr6CrRu2O12", "space_group": "C2/m", "property": "electric field gradients and quadrupole couplings", "method": {"name": "r²SCAN+U (U = 1 eV on Cr)", "program": "dft", "known_error": "In our tests on 74 crystals, none a known magnet or with a U, 83 quadrupole couplings lay typically 10% from the measured ones, but small ones can be far off, and in four salts with nearly degenerate d orbitals Fe's Mössbauer splittings were mostly 1.6 to 3 times too large."}, "notes": ["The gradients are for atoms at rest. Vzz is the tensor's principal value of largest size. A coupling is the size of eQVzz/h, for the isotope's tabulated quadrupole moment Q (Stone, IAEA, INDC(NDS)-0833, 2021). A site's number counts its element's sites in the structure's order.", "The gradients are those of the magnetic state, whose order, uneven filling of the orbitals or slight distortion can give a site a gradient or an asymmetry that the structure's symmetry forbids. Where it makes a site's atoms differ, the largest is given. An NQR line leaves out the hyperfine field of that order, which would split it.", "The remaining notes are on the crystal's structure and ground state.", "r²SCAN+U can choose the wrong magnetic order, or give one to a crystal that really has none."], "caution": "Some of these results are doubtful; see the notes after them.", "values": {"sites": {"Sr1": {"Vzz_1e21_V_per_m2": -4.94, "asymmetry": 0.21, "isotope": "87Sr", "quadrupole_coupling_size_MHz": 36.4, "highest_NQR_line_MHz": 6.05}, "Sr2": {"Vzz_1e21_V_per_m2": -2.98, "asymmetry": 0.53, "isotope": "87Sr", "quadrupole_coupling_size_MHz": 22.0, "highest_NQR_line_MHz": 3.58}, "Sr3": {"Vzz_1e21_V_per_m2": -2.7, "asymmetry": 0.93, "isotope": "87Sr", "quadrupole_coupling_size_MHz": 19.9, "highest_NQR_line_MHz": 3.08}, "Cr": {"Vzz_1e21_V_per_m2": -1.71, "asymmetry": 0.04, "isotope": "53Cr", "quadrupole_coupling_size_MHz": 6.21, "highest_NQR_line_MHz": 3.11}, "Ru": {"Vzz_1e21_V_per_m2": -2.21, "asymmetry": 0.13, "isotope": "101Ru", "quadrupole_coupling_size_MHz": 24.6, "highest_NQR_line_MHz": 7.37}, "O1": {"Vzz_1e21_V_per_m2": 9.3, "asymmetry": 0.01, "Vzz_axis": "towards a neighbouring Ru", "isotope": "17O", "quadrupole_coupling_size_MHz": 5.76, "highest_NQR_line_MHz": 1.73}, "O2": {"Vzz_1e21_V_per_m2": 2.91, "asymmetry": 0.1, "Vzz_axis": "towards a neighbouring Cr", "isotope": "17O", "quadrupole_coupling_size_MHz": 1.8, "highest_NQR_line_MHz": 0.54}, "O3": {"Vzz_1e21_V_per_m2": 5.87, "asymmetry": 0.08, "Vzz_axis": "towards a neighbouring Ru", "isotope": "17O", "quadrupole_coupling_size_MHz": 3.63, "highest_NQR_line_MHz": 1.09}, "O4": {"Vzz_1e21_V_per_m2": 5.98, "asymmetry": 0.01, "Vzz_axis": "towards a neighbouring Ru", "isotope": "17O", "quadrupole_coupling_size_MHz": 3.7, "highest_NQR_line_MHz": 1.11}, "O5": {"Vzz_1e21_V_per_m2": 8.38, "asymmetry": 0.15, "Vzz_axis": "along its bonds to Cr and Ru", "isotope": "17O", "quadrupole_coupling_size_MHz": 5.19, "highest_NQR_line_MHz": 1.55}}}, "structure": {"cell": {"a": 16.472, "b": 5.49, "c": 6.868, "beta": 113.56}, "sites": [["Sr", "4i", 0.1152, 0, 0.7077], ["Sr", "4i", 0.2115, 0, 0.289], ["Sr", "4i", 0.4517, 0, 0.7117], ["Cr", "2a", 0, 0, 0], ["Ru", "4i", 0.3346, 0, 1.0004], ["O", "4e", 0.25, 0.25, 0], ["O", "4i", 0.0541, 0, 0.3218], ["O", "4i", 0.2804, 0, 0.6809], ["O", "4i", 0.3862, 0, 0.3186], ["O", "8j", 0.083, 0.2502, -0.0002]], "relaxed_in": "r²SCAN+U (U = 1 eV on Cr)", "starting_structure": "a guess, made by putting other elements into another crystal's structure, and relaxing or resizing it with learned potentials"}, "ground_state": {"method": "r²SCAN+U", "program": "dft", "energy_above_hull_meV_per_atom": 6, "magnetic_order": "ferrimagnetic", "kind_of_order_is_decided_in_this_method": false}, "notes_on_the_results": {"notes": ["By Löwdin's projections, O1's p orbital along the axis of Vzz holds 1.50 electrons, and the two across it 1.72 each on average; O4's p orbital along the axis of Vzz holds 1.54 electrons, and the two across it 1.70 each on average; O5's p orbital along the axis of Vzz holds 1.52 electrons, and the two across it 1.72 each on average. These counts move charge from anions to cations, so they compare only between sites with like neighbours, and to about 0.03 electron. In our tests such counts followed large changes of a gradient, but not always those of about 10%.", "At Sr1, Sr2, Sr3, Cr and Ru, a coarser mesh of k-points may change the gradient by up to a quarter, or by 0.04 × 10²¹ V/m² where it is small.", "Where the asymmetry is near 1, Vzz's sign and axis say little.", "The remaining notes are on the crystal's structure and ground state.", "The magnetic order is undecided, since the lowest states are too close to rank with confidence.", "The electrons with a U may settle in several states, and this is the lowest that a search found in this cell.", "The crystal comes out as a metal with its U, which suits insulators: a U favours moments, and an order of charges or orbitals that would open a gap can be missed.", "The ground state leaves out spin–orbit coupling, which is strong on Ru, and can change or remove the moments, and with them the order and any gap."]}, "run_times": {"this_property": ["r²SCAN+U single point with electric field gradients, 2 runs (21 atoms, spin-polarised): 89 s (315 k-points) and 2.9 min (768 k-points) on 16 vCPUs (AMD EPYC).", "r²SCAN+U single point (21 atoms, 315 k-points, spin-polarised): 91 s on 16 vCPUs (AMD EPYC).", "Together these used 95 vCPU-minutes."]}}